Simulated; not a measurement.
{"formula": "NiSiSe3", "space_group": "C2/m", "property": "lattice thermal conductivity", "of": {"temperature_K": 600}, "method": {"name": "the phonons' Boltzmann equation with three-phonon, four-phonon and isotope scattering, and wave-like tunnelling between branches, on forces from r²SCAN+rVV10", "program": "The DFT code, phono3py 4.13 and FourPhonon 1.3, with our own scripts for the force constants", "known_error": "In our test of r²SCAN+rVV10 near 300 K on 14 crystals of layers or chains, and none of molecules, it was typically a factor of 1.4 from the measured value, and mostly too high."}, "notes": ["The crystal is taken as perfectly ordered, and any mixing of its elements on one kind of site, as in a solid solution, would usually lower the conductivity, and greatly if their masses differ widely.", "The conductivity is a mean over directions, for the perfect lattice as it is at 0 K, whether or not that survives to this temperature.", "The force constants were fitted to the forces in 142 randomly displaced supercells, with Born charges found by perturbation theory with r²SCAN.", "Across weak bonds the value is the least sure: in three layered crystals, other random supercells moved it by 11 to 24%, and the ratio of the best direction to the worst by up to 37%.", "The strongest bonds set the cubic forces' share, which says little of a loosely held atom.", "The carriers' medians are weighted by the heat that each mode carries, and that of the free path needn't be the product of the other two. These medians follow whichever modes still carry the heat, so more scattering can raise them.", "The carriers' speed along a direction is only its part that way, and the figures that name no direction are of the mean.", "Branches are counted from the lowest at each wavevector.", "The phonons' mesh has 1,190 wavevectors, and a listed mode's share of the heat is that of all its equivalent wavevectors together. The modes nearest Γ also stand for the longer waves that the mesh misses, so their shares, and those of the lowest frequencies, depend on the mesh. The four-phonon rates are sampled at random, so the lifetime and share of a mode that is scattered mostly that way can be far off.", "Tunnelling between branches is in the conductivity, and is left out of the shares of the heat and of the medians.", "An element's sites are numbered in the order in which the structure lists them.", "Wavevectors q are in the reciprocal axes of the conventional cell."], "caution": "The crystal's structure or ground state is in some doubt; see the notes after the results.", "values": {"conductivity_W_per_m_K": 4.2, "conductivity_by_axis_W_per_m_K": {"a": 0.51, "b": 12, "c": 0.58}, "principal_conductivities_W_per_m_K": [0.51, 0.6, 12], "isotopically_pure_conductivity_W_per_m_K": 4.3, "conductivity_in_100_nm_grains_W_per_m_K": 3.4, "conductivity_by_axis_within_one_100_nm_grain_W_per_m_K": {"a": 0.38, "b": 9.5, "c": 0.46}, "frequency_below_which_heat_is_carried_in_100_nm_grains_cm-1": {"50%": 70, "90%": 139}, "percent_of_heat_by_the_lowest_three_branches_in_100_nm_grains": 37, "lattice_thermal_diffusivity_mm2_per_s": 2.4, "isochoric_heat_capacity_MJ_per_m3_K": 1.77, "heat_carriers": {"median_free_path_nm": 17, "median_speed_km_per_s": 2.4, "median_lifetime_ps": 6.1, "percent_of_heat_capacity_that_carries_half_the_heat": 4.2}, "heat_carriers_along_the_best_direction": {"median_speed_km_per_s": 2.5, "median_lifetime_ps": 5.5, "percent_of_heat_capacity_that_carries_half_the_heat": 3.9}, "heat_carriers_along_the_worst_direction": {"median_speed_km_per_s": 1.0, "median_lifetime_ps": 14, "percent_of_heat_capacity_that_carries_half_the_heat": 0.24}, "frequency_below_which_heat_is_carried_cm-1": {"50%": 66, "90%": 138}, "percent_of_heat_by_frequency_cm-1": {"0 to 20": 7, "20 to 40": 20, "40 to 60": 15, "60 to 80": 16, "80 to 100": 11, "100 to 120": 14, "120 to 140": 9, "140 to 160": 3, "over 160": 4}, "percent_of_heat_by_branch": {"1": 11, "2": 13, "3": 18, "4": 5, "5": 9, "6": 9, "7 to 30": 35}, "modes_that_carry_the_most_heat": [{"branch": 3, "at": "q = (1/5, 1/17, −1/7)", "equivalent_wavevectors": 4, "frequency_cm-1": 34, "speed_km_per_s": 5.0, "lifetime_ps": 16, "percent_of_heat": 1.1}, {"branch": 3, "at": "q = (1/5, 1/17, 0)", "equivalent_wavevectors": 4, "frequency_cm-1": 33, "speed_km_per_s": 5.0, "lifetime_ps": 15, "percent_of_heat": 1.1}, {"branch": 3, "at": "q = (0, 1/17, 0)", "equivalent_wavevectors": 2, "frequency_cm-1": 32, "speed_km_per_s": 5.1, "lifetime_ps": 20, "percent_of_heat": 1.0}, {"branch": 3, "at": "q = (0, 1/17, 1/7)", "equivalent_wavevectors": 4, "frequency_cm-1": 34, "speed_km_per_s": 4.7, "lifetime_ps": 11, "percent_of_heat": 0.7}, {"branch": 3, "at": "q = (1/5, 1/17, −2/7)", "equivalent_wavevectors": 4, "frequency_cm-1": 37, "speed_km_per_s": 4.4, "lifetime_ps": 14, "percent_of_heat": 0.6}, {"branch": 3, "at": "q = (2/5, 1/17, −1/7)", "equivalent_wavevectors": 4, "frequency_cm-1": 35, "speed_km_per_s": 4.8, "lifetime_ps": 11, "percent_of_heat": 0.6}, {"branch": 3, "at": "q = (2/5, 1/17, 0)", "equivalent_wavevectors": 4, "frequency_cm-1": 35, "speed_km_per_s": 4.4, "lifetime_ps": 12, "percent_of_heat": 0.5}, {"branch": 2, "at": "q = (0, 1/17, 0)", "equivalent_wavevectors": 2, "frequency_cm-1": 13, "speed_km_per_s": 2.6, "lifetime_ps": 37, "percent_of_heat": 0.5}], "heat_capacity_weighted_anharmonic_linewidth_percent_of_frequency": 2.2, "that_linewidth_without_four_phonon_scattering_percent": 1.1, "cubic_forces_at_classical_thermal_displacements_percent_of_harmonic": 23, "four_phonon_percent_of_heat_carrying_phonons_scattering": 21, "tunnelling_percent_of_conductivity": 3}, "structure": {"cell": {"a": 14.608, "b": 3.471, "c": 9.263, "beta": 104.57}, "sites": [["Ni", "4i", 0.1121, 0, 0.4678], ["Si", "4i", 0.414, 0, 0.2052], ["Se", "4i", 0.1286, 0, 0.9575], ["Se", "4i", 0.3215, 0, 0.3716], ["Se", "4i", 0.425, 0, 0.703]], "relaxed_in": "r²SCAN+rVV10", "starting_structure": "a calculated one from the Alexandria database"}, "ground_state": {"method": "r²SCAN+rVV10", "program": "dft", "energy_above_hull_meV_per_atom": 56, "magnetic_order": "none"}, "notes_on_the_results": {"notes": ["The direction of the lowest principal value lies 11° from a.", "The conductivity would be 40% higher without four-phonon scattering, and 16% lower in the relaxation-time approximation.", "Our own correction for the longest sound waves, which phono3py's mesh samples poorly, gives 4% of the conductivity.", "The grains' walls are taken to scatter every phonon. The conductivity in grains includes 0.12 W/(m K) of tunnelling, which was calculated again with the walls' scattering added to the modes' widths. The values by axis within one grain include tunnelling.", "By the fitted force constants, the lowest optical mode at Γ is 35 cm⁻¹, with 82% of its kinetic energy on Se (46% on Se3 and 31% on Se2) and 16% on Ni; and the lowest mode of the waves that double the cell, at the zone-boundary point q = (1, 0, 0), is 14 cm⁻¹, moving the atoms mostly along c, with 73% of its kinetic energy on Se (25% on Se3 and 25% on Se1) and 19% on Ni. Under 40 cm⁻¹ the fit can be off by tens of cm⁻¹, and can hide a weak instability. A mode can be low because its atoms are heavy, so these shares needn't show which atom is held most loosely.", "A separate calculation of its harmonic spectrum, by frozen waves, found no imaginary mode at its own wavevectors.", "The remaining notes are on the crystal's structure and ground state.", "The crystal's relaxation moved far from the starting structure.", "At its size, the gap in r²SCAN+rVV10 is typically 20 to 40% too narrow, by our tests, and can be under half the real one."]}, "run_times": {"this_property": ["Drawing of randomly displaced supercells: 1 s on 4 vCPUs (Intel Xeon).", "r²SCAN+rVV10 single point, 128 runs: from 5 s (30 atoms, 10 k-points) to 53 s (30 atoms, 3×3×3 k-mesh) on 16 vCPUs, summing to 44 min.", "r²SCAN+rVV10 single point, 18 runs (30 atoms, 2×2×2 k-mesh): 12 to 38 s each on 4 vCPUs, summing to 8.5 min.", "r²SCAN DFPT permittivity and Born charges with their ground state (10 atoms, 120 k-points, further k-points of its own for the field's response): 1.9 min on 16 vCPUs (Intel Xeon).", "phono3py and FourPhonon, phonon Boltzmann transport with three-phonon scattering and randomly sampled four-phonon processes, after a fit of force constants to given forces (10 atoms, 1,190 three-phonon q-points): 11 min on 16 vCPUs (AMD EPYC).", "Together these used 16 vCPU-hours."]}}